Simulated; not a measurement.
{"formula": "TiSiTe", "space_group": "P4/nmm", "property": "optical response and colour of a metal", "method": {"name": "r²SCAN+rVV10", "program": "dft", "known_error": "In our tests on 21 metals, its reflectance near 633 nm missed the measured one by 4 percentage points in the median, but by 19 to 28 in copper, TiN and AuAl₂, and in an earlier test by 38 in VN."}, "notes": ["The spectrum is that of independent particles, without local fields or spin–orbit coupling. The free electrons' damping isn't calculated, but taken as 0.1 eV. The transitions between bands are smeared by 0.1 eV, and their lifetimes, which would smooth peaks and dips, are left out.", "A reflectance is a flat surface's at normal incidence, and the colour is that of its mirror reflection in daylight. They and ε are means over polarisations. The film is free-standing and has that mean ε, and the sunlight is AM1.5G. The sphere is far smaller than the wavelength, and a value for a range is a mean over photon energy. The dip is the lowest clear local minimum from 390 to 750 nm, and its place is only rough.", "Local fields would change ε most for light polarised perpendicular to its layers.", "The lowest plasmon is taken as the first energy at which ε₁ rises through zero with an ε₂ under 2, or under 5 if that zero is sharp. The strongest peak of energy loss can lie far higher. Over 8 eV ε₁ often grazes zero, so the plasmon can be many eV wide, and another zero could have counted. Its energy hasn't been tested against measurement."], "values": {"unscreened_plasma_energy_of_free_electrons_eV": 3.24, "least_unscreened_plasma_energy_over_polarisations_eV": 1.24, "polarisation_of_plasmon_and_onset": "across c", "lowest_plasmon_eV": 18.27, "interband_onset_eV": null, "reflectance_percent": {"450 nm": 42, "550 nm": 43, "633 nm": 46, "650 nm": 45}, "permittivity_at_633_nm": {"ε1": 9.3, "ε2": 17}, "dip_in_reflectance": {"wavelength_nm": 490, "reflectance_percent": 41}, "interband_ε2": {"0.5 eV": 22, "0.75 eV": 9.3, "1 eV": 12, "1.25 eV": 13, "1.5 eV": 14, "2 eV": 16, "3 eV": 15, "5 eV": 12}, "colour_CIELAB": {"L*": 72, "a*": 2, "b*": 1, "C*": 3}, "sunlight_absorbed_by_an_opaque_piece_percent": 54, "daylight_through_a_10_nm_film_percent": 30, "width_of_hyperbolic_range_eV": 0.15, "absorption_of_a_small_sphere_in_water_um2_per_um3": {"400 to 700 nm": 11, "700 to 1350 nm": 5.3}, "mean_interband_ε2_from_800_to_2500_nm": 13}, "structure": {"origin_choice": 2, "cell": {"a": 3.541, "c": 9.628}, "sites": [["Ti", "2c", 0.25, 0.25, 0.2068], ["Si", "2a", 0.75, 0.25, 0], ["Te", "2c", 0.25, 0.25, 0.6593]], "relaxed_in": "r²SCAN+rVV10", "starting_structure": "a calculated one from the Alexandria database"}, "ground_state": {"method": "r²SCAN+rVV10", "program": "dft", "energy_above_hull_meV_per_atom": 7, "magnetic_order": "none"}, "notes_on_the_results": {"notes": ["The free electrons' plasma energy is 3.24 eV (3.9 across c and 1.2 along c). The plasmon is given for light polarised across c, where the crystal conducts best. That polarisation's ε₁ first rises through zero at 0.93 eV, but with an ε₂ of 13 that is too damped to count as a plasmon. The lowest zero that is sharp, or has little loss, is the plasmon at 18.27 eV.", "Up to 8 eV, the mean ε₂ of the transitions between bands has local peaks of 16 at 1.9 eV and 17 at 3.6 eV. For light polarised across c, the ε₂ of the transitions between bands is already over 1 at 0.3 eV, the lowest energy that is looked at, so no onset is given. A clear window, in which it stays under 1 just above the plasmon, is looked for only where the plasmon lies under 5 eV.", "At 633 nm, depending on the polarisation, it reflects 47% across c and 42% along c, a contrast of 5 points.", "The absorption of a small sphere of it in water has no strong, clear peak between 0.5 and 5 eV, but rises to 44 μm² per μm³ by 5 eV. The sphere's plasmon needs ε₁ near −3.5 and a small ε₂.", "From 0.59 eV to 0.74 eV the crystal is hyperbolic: ε₁ is negative for one polarisation and positive for another, and in both larger in size than ε₂. The loss matters least at 0.67 eV, where ε is −23 + 16i across c and 14 + 9.2i along c. Its lower end is set by the positive ε₁, and just beyond it ε is 11 + 11i along c. Its upper end is set by the negative ε₁, and just beyond it ε is −13 + 13i across c."]}, "run_times": {"this_property": ["r²SCAN+rVV10 single point with independent-particle optics (6 atoms, 486 k-points, 79 bands, k·p interpolation between the k-points): 46 s on 4 vCPUs (AMD EPYC)."]}}